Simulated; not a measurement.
{"formula": "CaSc2O4", "space_group": "Fd-3m", "property": "infrared spectrum", "method": {"name": "r²SCAN, from the harmonic vibrations at Γ and the Born charges", "program": "dft", "known_error": "In our tests of r²SCAN on 200 measured infrared and Raman lines of 41 crystals, half of the frequencies were within 1.6% and nine in ten within 7%, soft ones worst, but no intensity was compared with a measurement."}, "notes": ["By symmetry, the optical modes are A1g + Eg + 3T2g, seen in Raman spectra alone; 4T1u, seen in infrared spectra alone; and 2A2u + 2Eu + T1g + 2T2u, seen in neither.", "Only a few kinds of bond are examined in naming a mode's motion, so it may also stretch others.", "The lines are at their harmonic, transverse frequencies. Stability away from Γ wasn't calculated. Intensities are areas, averaged over directions and for a mole of the formula as it's written. A relative one has the largest as 100, and is null where symmetry forbids the line. Only the main shares of the kinetic energy are given.", "The remaining notes are on the crystal's structure and ground state.", "The gap in r²SCAN is typically 20 to 30% too narrow, by our tests."], "structure": {"origin_choice": 2, "cell": {"a": 9.068}, "sites": [["Ca", "8a", 0.125, 0.125, 0.125], ["Sc", "16d", 0.5, 0.5, 0.5], ["O", "32e", 0.2662, 0.2662, 0.2662]], "relaxed_in": "r²SCAN", "starting_structure": "a calculated one from the Open Quantum Materials Database"}, "values": {"infrared_active_lines": 4, "strongest_line_cm-1": 283, "its_intensity_km_per_mol": 5018, "total_intensity_km_per_mol": 6563, "highest_polar_longitudinal_frequency_cm-1": 672, "lines": [{"frequency_cm-1": 158, "symmetry": "T2u", "relative_intensity": null, "raman_active": false, "kinetic_energy": "Sc 87%"}, {"frequency_cm-1": 202, "symmetry": "T1u", "relative_intensity": 0, "raman_active": false, "kinetic_energy": "Ca 53%, Sc 33%"}, {"frequency_cm-1": 222, "symmetry": "T2g", "relative_intensity": null, "raman_active": true, "kinetic_energy": "Ca 85%"}, {"frequency_cm-1": 252, "symmetry": "Eu", "relative_intensity": null, "raman_active": false, "kinetic_energy": "Sc 99%"}, {"frequency_cm-1": 283, "symmetry": "T1u", "relative_intensity": 100, "raman_active": false, "kinetic_energy": "O 57%, Sc 39%", "motion": "stretches Sc–O"}, {"frequency_cm-1": 305, "symmetry": "T2u", "relative_intensity": null, "raman_active": false, "kinetic_energy": "O 87%", "motion": "stretches Sc–O"}, {"frequency_cm-1": 326, "symmetry": "T1g", "relative_intensity": null, "raman_active": false, "kinetic_energy": "O 100%", "motion": "stretches Sc–O"}, {"frequency_cm-1": 367, "symmetry": "Eg", "relative_intensity": null, "raman_active": true, "kinetic_energy": "O 100%", "motion": "stretches Sc–O"}, {"frequency_cm-1": 404, "symmetry": "T1u", "relative_intensity": 0, "raman_active": false, "kinetic_energy": "Sc 58%, O 21%, Ca 20%"}, {"frequency_cm-1": 439, "symmetry": "Eu", "relative_intensity": null, "raman_active": false, "kinetic_energy": "O 99%"}, {"frequency_cm-1": 463, "symmetry": "T2g", "relative_intensity": null, "raman_active": true, "kinetic_energy": "O 86%", "motion": "stretches Ca–O and Sc–O"}, {"frequency_cm-1": 480, "symmetry": "A2u", "relative_intensity": null, "raman_active": false, "kinetic_energy": "Sc 100%"}, {"frequency_cm-1": 498, "symmetry": "T1u", "relative_intensity": 30, "raman_active": false, "kinetic_energy": "O 74%, Sc 23%", "motion": "stretches Sc–O and Ca–O"}, {"frequency_cm-1": 556, "symmetry": "T2g", "relative_intensity": null, "raman_active": true, "kinetic_energy": "O 99%", "motion": "stretches Sc–O"}, {"frequency_cm-1": 578, "symmetry": "A2u", "relative_intensity": null, "raman_active": false, "kinetic_energy": "O 100%", "motion": "stretches Ca–O and Sc–O"}, {"frequency_cm-1": 637, "symmetry": "A1g", "relative_intensity": null, "raman_active": true, "kinetic_energy": "O 100%", "motion": "stretches Ca–O and Sc–O"}]}, "ground_state": {"method": "r²SCAN", "program": "dft", "energy_above_hull_meV_per_atom": 25, "magnetic_order": "none"}, "notes_on_the_results": {"notes": ["The Born charges, as means over directions and each element's atoms, are 2.47 for Ca, 3.60 for Sc and −2.42 for O. A line's dipole needn't follow from the mean Born charges, since their principal values run from 2.88 to 5.06 for Sc. A flat surface's strongest phonon polariton, at which the permittivity is −1, lies at 627 cm⁻¹, and most of its motion is that of lines of higher frequency than the one at 283 cm⁻¹.", "The remaining notes are on the crystal's structure and ground state.", "The crystal lies 25 meV per atom above another structure of this formula, a measured one (COD 1528585) in space group Pnma."]}, "run_times": {"this_property": ["r²SCAN DFPT Γ-point phonons, permittivity and Born charges with their ground state (14 atoms, 4×4×4 k-mesh, further k-points of its own for the field's response): 21 s on 16 vCPUs (AMD EPYC)."]}}